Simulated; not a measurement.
{"formula": "Tl2OsCl6", "space_group": "I4/mmm", "property": "orbital make-up of the electronic states", "method": {"name": "r²SCAN+rVV10, with Löwdin's projections of the states", "program": "our DFT code", "known_error": "In our tests on 61 crystals, our DFT code and VASP agreed within 0.05 eV on a centre and 1 point on a share nine times in ten, but another choice of orbitals often changes a share by 10 to 60% of itself, and typically moves a centre by 0.1 eV, or by 0.3 for an early metal's d and 0.7 for a metal's p."}, "notes": ["Our DFT code projects the states on free atoms' orbitals, made orthogonal by Löwdin's method, and our own script averages over energy, so counts and shares are approximate.", "A shell's centre is the mean energy of the middle 80% of its filled states, over all its element's atoms, and its marks are the means around their 10% and 90% points. Its count includes its share of the bonds, so a formally empty shell has one too.", "Energies are from the valence-band top, and states are counted down to −12 eV, or −17 for Tl 6s, Tl 6p and Cl 3p. A shell may have gaps between its marks, so its centre is a mean and needn't be a level. Weight in a distant band can pull a mark far out, and the centre too.", "The shares of the highest filled and the lowest empty state are means over any states that are degenerate with them. Those within 0.3 eV can differ, since a flatter band nearby can outweigh that state.", "The rest of the states lies in shells that aren't named, such as most elements' outer s, or in no orbital, as between the atoms. Most metals' empty p shells aren't projected on, so their neighbours' counts and shares take in part of that weight.", "These states are calculated without spin–orbit coupling, which would split Os 5d and Tl 6p, and could mix or swap the make-up of the band edges.", "The remaining notes are on the crystal's structure and ground state.", "Without a U, the gap in r²SCAN+rVV10 of a compound with moments on an open d shell can be several times too narrow.", "With spin–orbit coupling a gap in r²SCAN+rVV10 is usually too narrow, so it needn't be nearer the real one than the gap without.", "The magnetic orders were compared without spin–orbit coupling, which is strong on Os, and can change which is lowest.", "r²SCAN+rVV10 can choose the wrong magnetic order, or give one to a crystal that really has none."], "caution": "The crystal's structure or ground state is in some doubt; see the notes after the results.", "values": {"filled_shells": {"Tl 6s": {"electrons_per_atom": 2.0, "centre_eV": -4.15, "lower_mark_eV": -6.0, "upper_mark_eV": -1.9}, "Tl 6p": {"electrons_per_atom": 0.7, "centre_eV": null, "lower_mark_eV": null, "upper_mark_eV": -1.7}, "Os 5d": {"electrons_per_atom": 6.1, "centre_eV": -3.66, "lower_mark_eV": -6.0, "upper_mark_eV": -0.4}, "Cl 3p": {"electrons_per_atom": 5.3, "centre_eV": -3.52, "lower_mark_eV": -5.8, "upper_mark_eV": -1.9}}, "shares_within_0.3_eV_of_the_valence_band_top_percent": {"Os 5d": 61, "Cl 3p": 32, "Tl 6s": 3, "Tl 6p": 3, "the rest": 1}, "shares_within_0.3_eV_of_the_conduction_band_bottom_percent": {"Os 5d": 69, "Cl 3p": 26, "Tl 6p": 3, "Tl 6s": 1, "the rest": 2}, "shares_of_the_highest_filled_state_percent": {"Os 5d": 65, "Cl 3p": 34, "Tl 6p": 1, "the rest": 1}, "shares_of_the_lowest_empty_state_percent": {"Os 5d": 72, "Cl 3p": 21, "Tl 6p": 5, "the rest": 2}}, "structure": {"cell": {"a": 7.013, "c": 9.247}, "sites": [["Tl", "4d", 0, 0.5, 0.25], ["Os", "2a", 0, 0, 0], ["Cl", "4e", 0, 0, 0.2488], ["Cl", "8h", 0.2369, 0.2369, 0]], "relaxed_in": "r²SCAN+rVV10", "starting_structure": "a calculated one, made by putting other elements into a structure from the Materials Project or the Crystallography Open Database and relaxing it with the learned potential PET-OMat"}, "ground_state": {"method": "r²SCAN+rVV10", "program": "our DFT code", "energy_above_hull_meV_per_atom": 0, "magnetic_order": "antiferromagnetic", "kind_of_order_is_decided_in_this_method": false}, "notes_on_the_results": {"notes": ["Part of Tl 6p lies far down, among the s bands, which pull its lower mark down to −16.1 eV, and can pull its centre too, which comes out at −6.61 eV, so neither is given as a value.", "The remaining notes are on the crystal's structure and ground state.", "The crystal's relaxation began in space group Fm-3m with 9 atoms in the primitive cell, and didn't keep that symmetry.", "The magnetic order is undecided, since the states that were compared may fill their orbitals differently.", "Against the structure on which the magnetic orders were first compared, the lowest one's relaxation strains the crystal by up to 4.3% and shifts atoms by up to 0.08 Å."]}, "run_times": {"this_property": ["Our DFT code, r²SCAN+rVV10 single point with density of states (18 atoms, 4×4×4 k-mesh, 384-point k-mesh for the density of states, spin-polarised): 36 s on 16 vCPUs (AMD EPYC)."]}}